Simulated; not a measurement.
{"formula": "VCrCoIr", "space_group": "Pmmm", "property": "Bader charges", "method": {"name": "r²SCAN, with Bader's analysis of the density", "program": "our DFT code", "known_error": "In our tests on over 100 crystals, our DFT code's and VASP's mean charges of an element differed by 0.01 e in the median, and by about 0.3 e at most, in perchlorates, where our DFT code's match a calculation with all the electrons."}, "notes": ["A Bader charge is not an oxidation state: in a salt it's usually smaller, and in an alloy it also counts how the atoms share the space.", "Our own script averages the atoms' charges, and gives any maximum of the density on a bond between two like atoms of a non-metal or metalloid to those atoms.", "Electrons between the atoms, as in an electride, count as an atom's unless the density has a maximum there.", "The values leave out spin–orbit coupling.", "The remaining notes are on the crystal's structure and ground state.", "r²SCAN puts the magnetic metals Cr, Fe and Co too low in energy beside many of their compounds, so one that has been made can seem unstable, most of all where that element is among its competing phases.", "r²SCAN can give a metal moments that are too large, or that the real one lacks, and can choose the wrong order."], "structure": {"cell": {"a": 3.419, "b": 3.979, "c": 3.79}, "sites": [["V", "1a", 0, 0, 0], ["Cr", "1g", 0, 0.5, 0.5], ["Co", "1f", 0.5, 0.5, 0], ["Ir", "1d", 0.5, 0, 0.5]], "relaxed_in": "r²SCAN", "starting_structure": "a calculated one from the Alexandria database"}, "values": {"mean_charges_e": {"V": 1.12, "Cr": 0.74, "Co": -0.32, "Ir": -1.55}, "mean_basin_volumes_Å3": {"V": 9.4, "Cr": 10.2, "Co": 12.5, "Ir": 19.5}}, "ground_state": {"method": "r²SCAN", "program": "our DFT code", "energy_above_hull_meV_per_atom": 128, "magnetic_order": "antiferromagnetic"}, "run_times": {"this_property": ["Our DFT code, r²SCAN single point with Bader charges (8 atoms, 880 k-points, spin-polarised): 44 s on 16 vCPUs (Intel Xeon)."]}}